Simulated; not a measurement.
{"formula": "Sr3FeN3", "space_group": "Cmcm", "property": "band gap", "method": {"name": "HSE06, without phonons or spin–orbit coupling", "program": "dft", "known_error": "In our tests on 44 magnetic insulators of 3d metals, HSE06 missed the measured gap, mostly an edge of absorption, by 0.7 eV on average, and was usually too wide."}, "notes": ["Whether the gap is direct is judged in the zone of the magnetic cell, which is twice as large as the crystal's primitive cell and folds its bands.", "HSE06 can open a false gap in a magnetic chalcogenide, pnictide or intermetallic compound of V, Cr, Fe, Co or Ni that is really a metal, or make a real gap far too wide: in one of our tests three times the measured one.", "The remaining notes are on the crystal's structure and ground state.", "r²SCAN can choose the wrong magnetic order, or give one to a crystal that really has none."], "caution": "The crystal's structure or ground state is in some doubt; see the notes after the results.", "values": {"band_gap_eV": 1.36, "gap_type": "direct", "least_direct_gap_eV": 1.36}, "structure": {"cell": {"a": 8.924, "b": 10.508, "c": 5.365}, "sites": [["Sr", "4c", 0, 0.1089, 0.25], ["Sr", "8g", 0.2132, 0.3797, 0.25], ["Fe", "4c", 0, 0.6999, 0.25], ["N", "4c", 0, 0.8727, 0.25], ["N", "8g", 0.1887, 0.6365, 0.25]], "relaxed_in": "r²SCAN", "starting_structure": "a guess, made by putting other elements into a known structure and scaling its cell"}, "ground_state": {"method": "r²SCAN", "program": "dft", "energy_above_hull_meV_per_atom": 55, "band_gap_eV": 0.39, "magnetic_order": "antiferromagnetic"}, "notes_on_the_results": {"notes": ["The remaining notes are on the crystal's structure and ground state.", "The crystal lies 55 meV per atom above another structure of this formula, one from the Materials Project in space group P6_3/m."]}, "run_times": {"this_property": ["HSE06 single point with band energies (28 atoms, 16 k-points, bands at 4 k-points, spin-polarised): 68 s on 16 vCPUs (AMD EPYC)."]}}